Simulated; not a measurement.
{"material": "amorphous Zr₈₇Ti₁₃ oxide", "family": "amorphous high-κ oxides", "design": {"base": "Zr", "second": "Ti", "second_percent": 13, "third": null, "third_percent": 0, "fourth": null, "fourth_percent": 0, "nitrogen": 0}, "nominal_atomic_percent": {"O": 66.67, "Ti": 4.33, "Zr": 29.0}, "method": "The learned potential PET-MAD-S 1.6 cooled 6 melts of about 100 atoms (starting temperature 3500 to 4000 K) at 78 to 240 K/ps, with its pressure corrected to DFT's, to 45% of their starting temperature, and then to 300 K in a few ps. r²SCAN+rVV10 then relaxed each glass's atoms and volume at 0 K. Springs kept the hot anions from pairing. So fast a quench leaves more disorder than a real glass has, and the composition may really crystallise or unmix. VASP then calculated the cells in r²SCAN+rVV10 at one k-point, without spin. A cell counts as relaxed if no force is over 0.15 eV/Å. A learned potential proposes how the ions follow a strain or a field, and directions in which it slides are pinned. That can leave one cell's modulus a fifth too high. The moduli are Voigt's averages, an upper bound. Neighbours are counted within 1.32 times the cation's usual distance to its three nearest anions, and their means are over the cations. The mean bond length averages each kind of bond's median. The formation energy is from the elements' crystals and molecules, whose runs had their own cutoff and k-meshes, with no correction. The electrons' responses are plain r²SCAN's. The spectrum is of independent electrons on a finer mesh, with the empty bands raised by HSE06's shift. Tauc's line is fitted where α is 30,000 to 200,000 per cm, and no gap is given where it ends well below the cells' lowest transitions. The index is at 633 nm, from ε∞ in a finite field, with that spectrum's dispersion.", "check_against_measurements": {"summary": "Against measurements on dense films and bulk glasses of oxides and oxynitrides, this method's mean error, and its root-mean-square error in a change, were: density 1% low and 5% (45 cases); Young's modulus 18% low and 21% (29 cases); index 1% high and 3% (34 cases); dielectric constant κ 3% low and 37% (76 cases); Tauc gap 13% low and 23% (31 cases, and 1 with no value). Over amorphous materials of all sorts, they were 1% high and 2% for 50 bond lengths, and 1% high and 13% for 53 coordination numbers. No formation energy or thermal conductivity was compared.", "properties": {"density": {"bar": "met", "least_change_taken_as_resolved": "12%"}, "Young's modulus": {"bar": "missed, with an error in a change of 21% (23% among films), against a bar of 11% and 64% for predicting no change", "least_change_taken_as_resolved": "26%"}, "refractive index": {"bar": "missed, with an error in a change of 4.1% among films, against a bar of 3.5% and 19% for predicting no change", "least_change_taken_as_resolved": "7%"}, "dielectric constant κ": {"bar": "missed, with an error in a change of 37% (45% among films), against a bar of 15% and 90% for predicting no change", "least_change_taken_as_resolved": "57%"}, "Tauc gap": {"bar": "missed, with an error in a change of 23%, against a bar of 9% and 39% for predicting no change", "least_change_taken_as_resolved": "26%"}, "mean bond length": {"bar": "missed, with an error in a change of 2.7% among films, against a bar of 2% and 22% for predicting no change", "least_change_taken_as_resolved": "4%"}, "mean coordination number": {"bar": "missed, with an error in a change of 13% (15% among films), against a bar of 10% and 69% for predicting no change", "least_change_taken_as_resolved": "17%"}}}, "known_limit": "In the comparison with measurements, five of nine films with much La or Zr had a calculated κ of 1.6 to 1.8 times the measured one, though two of LaLuO₃ had a third too little. So a rise in κ that comes from adding either may not be real.", "density_g_per_cm3": {"mean": 5.375, "standard_error": 0.063, "cells": 6}, "youngs_modulus_gpa": {"mean": 143.245, "standard_error": 6.738, "cells": 6}, "refractive_index": {"mean": 2.241, "standard_error": 0.017, "cells": 4}, "static_dielectric_constant": {"mean": 25.366, "standard_error": 1.059, "cells": 4}, "tauc_gap_ev": {"mean": 4.442, "standard_error": 0.046, "cells": 4}, "mean_coordination": {"mean": 6.53, "standard_error": 0.078, "cells": 6}, "mean_bond_length_angstrom": {"mean": 2.117, "standard_error": 0.005, "cells": 6}, "formation_energy_ev_per_atom": {"mean": -3.613, "standard_error": 0.006, "cells": 6}, "reuss_lower_bound_on_youngs_modulus_gpa": 130.156, "neighbours": {"O": {"Ti": {"number": 0.36, "median_distance_angstrom": 1.937}, "Zr": {"number": 2.905, "median_distance_angstrom": 2.139}}, "Ti": {"O": {"number": 5.538, "median_distance_angstrom": 1.937}}, "Zr": {"O": {"number": 6.678, "median_distance_angstrom": 2.139}}}, "spectrum": {"note": "Near and below the gap it includes the defect states that so fast a quench leaves.", "photon_energy_ev": [3.4, 3.9, 4.4, 4.9, 5.4, 5.9, 6.4, 6.9, 7.4], "epsilon_2": [0.0, 0.0, 0.011, 0.297, 1.148, 2.217, 3.456, 4.841, 5.801]}, "notes_on_the_results": {"remarks": ["1 of the 6 melts showed Bragg peaks at first, and ended amorphous only when cooled again, faster.", "HSE06's highest filled and lowest empty levels at Γ, which may be a defect's, lie 4.49, 4.30, 4.32, 4.69 eV apart in the cells. It puts the six levels on each side of the gap 1.20 eV further apart, on average, than r²SCAN does.", "Tauc's line is fitted to the cells' mean r²SCAN spectrum of independent electrons, raised by that much, where α is 30,000 to 200,000 cm⁻¹. α first reaches 10,000 cm⁻¹ at 4.70 eV and 100,000 cm⁻¹ at 5.35 eV.", "The cells' own indices are 2.192, 2.254, 2.275, 2.244, and those cells' mean density is 5.410 g/cm³."]}, "run_times": ["melt and quench on the learned potential PET-MAD-S 1.6 (with VASP's single points, to correct its pressure), 6 runs (99 to 102 atoms): 3,525 to 6,888 s each on 4 vCPUs (AMD EPYC, Intel Xeon).", "r²SCAN+rVV10 relaxation in VASP, 6 runs (99 to 102 atoms): 272 to 777 s each on 16 vCPUs (AMD EPYC, Intel Xeon).", "r²SCAN response to a field in VASP, 4 runs (99 to 102 atoms): 1,227 to 2,965 s each on 16 vCPUs (AMD EPYC, Intel Xeon).", "r²SCAN+rVV10 force constants in VASP, 4 runs (99 to 102 atoms): 513 to 1,031 s each on 16 vCPUs (AMD EPYC, Intel Xeon).", "r²SCAN+rVV10 elastic constants in VASP, 6 runs (99 to 102 atoms): 944 to 2,569 s each on 16 vCPUs (AMD EPYC, Intel Xeon).", "HSE06 levels in VASP, 4 runs (99 to 102 atoms): 169 to 305 s each on 16 vCPUs (AMD EPYC, Intel Xeon).", "r²SCAN optical spectrum in VASP, 4 runs (99 to 102 atoms): 554 to 876 s each on 16 vCPUs (AMD EPYC, Intel Xeon)."]}